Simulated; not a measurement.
{"formula": "BaCa4Rh2", "space_group": "Ima2", "property": "plasma frequency and Fermi velocity", "method": {"name": "r²SCAN", "program": "The DFT code and BoltzTraP2 26.3.1", "known_error": "In our tests on 28 metals, its plasma frequencies missed the measured ones by 13% in the median and were mostly too high, most of all in the magnets Fe and FeSn, at 1.7 and 2.6 times the measured."}, "notes": ["BoltzTraP2 interpolated the bands from 210 irreducible k-points. The sums over the Fermi surface are at 300 K, without spin–orbit coupling. The plasma frequency is Drude's, unscreened. All electrons are taken to have one mean free path λ, which isn't calculated. Correlations that make electrons heavier are left out."], "structure": {"cell": {"a": 8.148, "b": 16.93, "c": 6.575}, "sites": [["Ba", "4b", 0.25, 0.109, 0], ["Ca", "4b", 0.25, 0.5062, -0.012], ["Ca", "4b", 0.25, 0.6137, 0.5073], ["Ca", "8c", 0.013, 0.6819, 0.9613], ["Rh", "4a", 0, 0, 0.2057], ["Rh", "4b", 0.25, 0.743, 0.2234]], "relaxed_in": "r²SCAN", "starting_structure": "a calculated one from the Alexandria database"}, "values": {"plasma_frequency_eV": 2.28, "rms_fermi_velocity_1e5_m_per_s": 3.38, "resistivity_times_mean_free_path_1e-16_ohm_m2": 33.6, "lowest_plasma_frequency_eV": 1.63, "highest_plasma_frequency_eV": 2.85, "resistivity_times_mean_free_path_along_best_axis_1e-16_ohm_m2": 22.0, "resistivity_times_mean_free_path_along_worst_axis_1e-16_ohm_m2": 62.4}, "ground_state": {"method": "r²SCAN", "program": "dft", "energy_above_hull_meV_per_atom": 86, "magnetic_order": "none"}, "notes_on_the_results": {"notes": ["The plasma frequency is 2.85 eV along c, 2.20 along a and 1.63 along b, with a root mean square of 2.28. On their own k-mesh, these sums have 0.57 states per eV and atom at the Fermi level.", "The resistivity times λ is 22.0 × 10⁻¹⁶ Ω m² along c, 35.9 along a and 62.4 along b, with a harmonic mean of 33.6."]}, "run_times": {"this_property": ["r²SCAN single point with band energies, 5 runs (14 atoms, 96 k-points): from 27 s (bands at 34 k-points) to 1.9 min (bands at 320 k-points) on 16 vCPUs (Intel Xeon), summing to 5.6 min.", "BoltzTraP2, band interpolation and Boltzmann transport, 3 runs (14 atoms, 7 bands): from 3 s (34 irreducible k-points) to 4 s (210 irreducible k-points) on 4 vCPUs (AMD EPYC), summing to 11 s.", "Together these used 90 vCPU-minutes."]}}